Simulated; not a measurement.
{"formula": "PbTh(PO4)2", "space_group": "P-1", "property": "refractive index and optical absorption", "method": {"name": "r²SCAN with spin–orbit coupling, by independent particles, with the shift that would give HSE06's gap without the coupling, and without excitons, local fields or phonons", "program": "dft", "known_error": "In our tests it missed 15 measured gaps of compounds of Tl, Pb or Bi by 0.4 eV on average, mostly too low, and eight refractive indices were 4% too high."}, "notes": ["Each transition is smeared by 0.1 eV, which limits how well an onset is placed.", "The remaining notes are on the crystal's structure and ground state.", "The gap in r²SCAN is typically 20 to 30% too narrow, by our tests.", "With spin–orbit coupling a gap in r²SCAN is usually too narrow, so it needn't be nearer the real one than the gap without."], "values": {"refractive_index_at_long_wavelengths": 1.87, "electronic_permittivity": 3.51, "refractive_index_at_589_nm": 1.9, "refractive_index_at_589_nm_by_polarisation": {"at 37° from c": 1.88, "at 39° from b": 1.89, "at 6° from a": 1.92}, "birefringence_at_long_wavelengths": 0.038, "birefringence_at_589_nm": 0.039, "abbe_number": 49, "onset_of_direct_absorption_at_1_per_μm_eV": 6.04, "onset_above_band_gap_eV": 0.09, "onset_of_direct_absorption_at_10_per_μm_eV": 6.19, "direct_absorption_at_589_nm_per_μm": 0, "efficiency_of_an_ideal_solar_cell_0.5_μm_thick_by_direct_absorption_percent": 0.0}, "structure": {"cell": {"a": 6.528, "b": 6.783, "c": 7.109, "alpha": 88.03, "beta": 89.78, "gamma": 77.41}, "sites": [["Pb", "2i", 0.082, 0.2094, 0.159], ["Th", "2i", 0.3803, 0.2709, 0.673], ["P", "2i", 0.1174, 0.6936, 0.3451], ["P", "2i", 0.4052, 0.7969, 0.8253], ["O", "2i", 0.009, 0.3849, 0.8082], ["O", "2i", 0.0543, 0.2233, 0.5113], ["O", "2i", 0.2207, 0.9786, 0.8545], ["O", "2i", 0.2386, 0.8506, 0.2704], ["O", "2i", 0.2965, 0.5253, 0.4252], ["O", "2i", 0.3211, 0.6076, 0.7936], ["O", "2i", 0.441, 0.2392, 0.0079], ["O", "2i", 0.4824, 0.133, 0.351]], "relaxed_in": "r²SCAN", "starting_structure": "a guess, made by putting other elements into another crystal's structure, and relaxing or resizing it with learned potentials"}, "ground_state": {"method": "r²SCAN", "program": "dft", "energy_above_hull_meV_per_atom": 0, "magnetic_order": "none"}, "notes_on_the_results": {"notes": ["Every transition is moved up by 1.39 eV, which without the coupling would make the least direct gap 6.20 eV, as in HSE06. The coupling narrows r²SCAN's least direct gap by 0.16 eV, to 4.65 eV, which the shift makes 6.04 eV. It narrows r²SCAN's band gap by 0.14 eV, and the same change turns the 6.09 eV in HSE06 into 5.95 eV.", "Up to 13 eV, the mean ε₂, smoothed by 0.1 eV, has a peak of 3.9 at 9.4 eV.", "Without the coupling, by the same functional and shift, absorption would reach 1 per μm at 6.20 eV, which is 0.11 eV above its band gap of 6.09 eV; the index at 589 nm would be 1.89; the Abbe number would be 51.9; a film's efficiency would be 0.0%.", "HSE06's own gap with the coupling is 5.64 eV, where this spectrum takes 5.95."]}, "run_times": {"this_property": ["r²SCAN single point (24 atoms, 36 k-points): 16 s on 4 vCPUs (Intel Xeon).", "HSE06 single point with band energies (24 atoms, 3×3×3 k-mesh, bands at 10 k-points): 1.7 min on 16 vCPUs (Intel Xeon).", "r²SCAN+SOC single point with band energies (24 atoms, 36 k-points, with a search for the band edges over many further k-points): 26 s on 16 vCPUs (AMD EPYC).", "r²SCAN+SOC single point with independent-particle optics (24 atoms, 60 k-points, 480-point k-mesh for the optics, 352 bands): 9.2 min on 16 vCPUs (AMD EPYC).", "r²SCAN single point with independent-particle optics, 2 runs (24 atoms, 60 k-points, 176 bands): 25 s (k·p interpolation between the k-points) and 82 s (480-point k-mesh for the optics) on 16 vCPUs (AMD EPYC).", "Together these used 3.5 vCPU-hours."]}}